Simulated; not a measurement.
{"material": "amorphous Si₆₈Zn₃₂ oxide", "nominal_atomic_percent": {"O": 62.69, "Si": 25.37, "Zn": 11.94}, "how_its_cells_were_made": "The learned potential PET-MAD-S 1.6 cooled 6 melts of about 100 atoms (starting temperature 3800 to 4400 K) at 84 to 96 K/ps, with its pressure corrected to DFT's, to 45% of their starting temperature, and then to 300 K in a few ps. VASP, in r²SCAN+rVV10 without spin, then relaxed each glass's atoms and volume at 0 K. Springs kept the hot anions from pairing. So fast a quench leaves more disorder than a real glass has, and the composition may really crystallise or unmix.", "cell": "Number 3 of 6. One cell's values scatter about the glass's.", "atoms_in_the_cell": {"O": 62, "Si": 25, "Zn": 12}, "structure": {"method": "A learned potential's quench, last relaxed in r²SCAN+rVV10 by our DFT code.", "cubic_cell_side_angstrom": 11.089, "positions_angstrom": {"O": [[0.44, 4.17, 1.95], [5.64, 5.91, 8.52], [9.84, 8.38, 1.23], [11.07, 4.12, 5.32], [8.76, 10.85, 4.17], [0.03, 5.05, 8.76], [1.85, 8.77, 0.51], [8.19, 3.66, 2.02], [11.01, 1.59, 8.18], [3.27, 10.07, 2.35], [4.89, 2.73, 6.38], [3.05, 3.6, 8.01], [9.13, 9.03, 8.91], [4.74, 0.73, 4.62], [0.06, 10.89, 10.07], [3.03, 0.06, 11.03], [5.16, 10.4, 6.77], [0.91, 10.95, 1.47], [7.52, 8.18, 10.66], [6.44, 6.83, 6.08], [6.29, 9.59, 4.52], [9.34, 3.56, 10.03], [4.45, 7.06, 0.71], [9.76, 5.82, 0.33], [3.14, 2.9, 2.38], [1.35, 8.78, 3.66], [9.19, 8.4, 6.34], [6.87, 5.34, 10.79], [8.29, 6.64, 8.44], [9.3, 2.44, 4.48], [6.62, 8.84, 8.26], [1.46, 5.84, 6.66], [10.69, 6.52, 2.64], [4.54, 4.15, 10.1], [9.19, 0.67, 6.44], [4.36, 9.95, 9.16], [11.07, 10.09, 7.55], [4.28, 5.35, 6.39], [5.39, 3.23, 3.93], [5.6, 3.23, 1.39], [2.16, 0.17, 8.52], [7.04, 1.64, 5.4], [7.46, 2.06, 0.04], [4.18, 1.62, 9.36], [8.58, 5.0, 5.11], [11.09, 7.51, 7.98], [9.41, 11.05, 0.8], [2.1, 3.04, 10.32], [3.59, 9.54, 4.91], [6.86, 3.56, 8.95], [11.04, 2.1, 0.44], [4.51, 5.22, 2.62], [7.98, 6.66, 2.2], [7.02, 1.3, 2.5], [2.16, 6.16, 1.6], [2.54, 3.69, 5.5], [2.23, 6.56, 9.13], [8.43, 1.46, 8.8], [3.73, 7.62, 3.21], [1.61, 5.61, 4.0], [4.39, 7.88, 7.4], [9.29, 3.24, 7.0]], "Si": [[7.97, 2.7, 9.75], [3.74, 3.84, 6.57], [5.21, 6.49, 7.05], [3.48, 0.17, 9.49], [7.76, 8.05, 9.06], [0.94, 5.56, 2.55], [9.47, 6.82, 1.54], [1.41, 4.84, 5.4], [5.09, 9.25, 7.88], [10.16, 8.75, 7.61], [1.01, 6.23, 8.18], [3.73, 6.51, 2.07], [9.55, 3.73, 5.46], [3.49, 3.1, 9.48], [9.45, 1.74, 7.6], [0.57, 0.1, 8.56], [5.96, 4.77, 9.62], [2.34, 10.21, 1.05], [10.89, 0.51, 0.45], [8.51, 1.12, 5.01], [5.52, 2.06, 5.04], [4.54, 3.59, 2.57], [7.05, 2.56, 1.53], [5.0, 10.3, 5.15], [2.92, 8.99, 3.56]], "Zn": [[6.45, 6.88, 0.69], [9.08, 9.43, 10.9], [0.33, 3.3, 9.53], [2.78, 7.34, 10.68], [7.92, 9.32, 5.28], [8.36, 0.07, 2.35], [0.42, 8.64, 2.1], [9.84, 3.82, 0.96], [7.9, 5.06, 3.3], [9.33, 5.5, 9.57], [1.75, 2.89, 1.18], [8.22, 6.46, 6.45]]}}, "density": {"method": "The volume that VASP's r²SCAN+rVV10 gave after the learned potential's quench.", "known_error": "It was 4% from the measured density (root mean square) in 45 oxide glasses and dense films.", "g_per_cm3": 3.02}, "thermal_conductivity": {"method": "Calculated by the harmonic theory of Allen and Feldman, in r²SCAN+rVV10 without spin, by our plane-wave PAW DFT code. That relaxed the cell's atoms again at its volume, to 0.003 eV/Å, and found its force constants by perturbation theory, at 500 eV and Γ. They were interpolated to 4×4×4 wavevectors, with the long-ranged forces of the Born charges. A mode's diffusivity sums its couplings to the others by the heat flux, and we gave that sum's delta function a Gaussian's standard deviation of 1.4 meV, which is four spacings of the lower half of the modes. The modes have Bose–Einstein statistics, and the structure is frozen at every temperature. Anharmonicity, the long free paths of sound waves, any electrons' heat and a film's interfaces are left out.", "known_error": "It usually reads low, and it failed its check on films. For about 55 bulk oxide glasses at room temperature, it gave a median 0.8 of the measured value, and 0.65 to 1.1 for eight in ten. About a quarter of those were measured as diffusivities, which we multiplied by our own heat capacities. For 19 oxide and nitride films the median was 0.8 too, but that range was 0.5 to 1.6, and it predicted the changes between one laboratory's films no better than assuming none. In–Zn and In–Ga–Zn oxides read 0.45 to 0.75, and no oxide of Hf or Zr could be checked. Other temperatures are nearly unchecked, and the cold values can be much lower still, as Si₃N₄'s was at 100 K.", "at_300_k_w_per_m_k": 0.744, "along_x_y_and_z_at_300_k_w_per_m_k": [0.807, 0.776, 0.65], "by_temperature_w_per_m_k": {"100 K": 0.401, "150 K": 0.536, "200 K": 0.628, "250 K": 0.694, "300 K": 0.744, "400 K": 0.814, "500 K": 0.858, "600 K": 0.887}}, "dielectric_response": {"method": "Perturbation theory in r²SCAN+rVV10 by our DFT code, on a shifted 2×2×2 mesh, with the ions' part from the harmonic modes at Γ. One soft mode can dominate that part in a cell.", "known_error": "These weren't themselves checked against measurements. In 356 oxide cells both constants were a median 2% above those of a method in VASP, whose static constant erred by about 25% against measured oxides. That one was 1.6 to 1.8 times too high for five of nine films with much La or Zr, and only 0.4 to 0.6 of the four highest measured constants, those of Nb₂O₅, SrTa₂O₆, LaLuO₃ and a bismuth borate.", "electronic_dielectric_constant": 2.49, "static_dielectric_constant": 5.99, "mean_born_charges_e": {"O": -1.67, "Si": 3.19, "Zn": 2.0}}, "run_times": ["r²SCAN+rVV10 relaxation, perturbation theory with a field and Allen–Feldman sums in our DFT code (99 atoms): 440 s on 16 vCPUs (AMD EPYC)."]}